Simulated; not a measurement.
{"molecule": "SiHF2Cl", "what": "The cross section and rate for the ionisation of chlorodifluorosilane by electrons, with its polarisability, in the gas", "formula": "HClF2Si", "about": "Each species is calculated as one molecule in vacuum, in its lowest form found. Molecules are chosen to fill series, and some have never been made.", "series": ["The ions of MHF2Cl, in the gas", "The ions of SiF2ClX, in the gas", "The ions of SiHClX2, in the gas", "The ions of SiHF2X, in the gas", "The ions of SiHFₙCl, in the gas"], "method": {"structure": "The lowest form found of the neutral, a singlet, from starts that the learned potential OrbMol-v2 proposed. It was relaxed in ωB97X-D3(BJ), in PySCF.", "cross_section": "The binary-encounter-Bethe (BEB) model of Kim and Rudd (Phys. Rev. A 50, 3954), a formula with no fitted constant, on the binding and kinetic energies of Hartree–Fock orbitals from PySCF 2.15.1. Those are in def2-TZVP. The level with the largest share (95%) of the orbital that ωB97X-D3(BJ)'s ion lacks is moved to ωB97M-V's vertical ionisation energy, as is any that lies above that, and the others keep Hartree–Fock's energies, which are often too deep. The rates depend strongly on those levels, so they're rougher than the peak. It's the total over all the ions that a collision gives, but leaves out excitation followed by autoionisation. Orbitals of like energies are listed together. Atoms beyond Ne have that basis uncontracted, and SBKJC core potentials, after Huo and Kim (Chem. Phys. Lett. 319, 576). Ionisation from those cores is left out.", "on_G₀W₀'s_levels": "The same sum, on ωB97X-D3(BJ)'s orbitals in that basis, with their binding energies from PySCF's G₀W₀ (density-fitted, by analytic continuation), and with no level moved. Each estimates a band of the photoelectron spectrum, without spin–orbit coupling, though beyond about 20 eV a real band often breaks up into satellites. Levels that DFT puts deeper than 40 eV only keep DFT's energies, and are marked so. A level's make-up is Löwdin's, in the free atoms' orbitals.", "dipole_and_polarisability": "ωB97M-V without its VV10 term, in PySCF, with all electrons in x2c-TZVPPall and diffuse functions. The polarisability is the electronic part alone, from the dipole in small static fields."}, "checks_against_measurements": ["On 13 measured peak cross sections of main-group molecules (etchants, CO2 and halides of Si, Ga, Ge and Sn), BEB on Hartree–Fock's levels is off by a mean of 1.54 Å² (20.6%), and it misses the limits that were set beforehand (20% in values, 50% in their differences, and 85% of those with the right sign). Its mean signed error is -9.8%, and its largest is 3.71 Å². Its differences between related molecules are 38% off, and 10 of the 11 that are clearly not zero have the right sign. On those 13, BEB on G₀W₀'s levels is off by 22.7%, and misses the limits too. On 7 more (alcohols, oxides of nitrogen and C2H2), which are too few to judge, the two are off by 12.5% and 20.6%, or 16.1% and 19.5% with a rough value for SiMe4.", "The rates, and the cross sections away from the peak, aren't checked.", "On 240 measured photoelectron bands up to 20 eV, of 50 small closed-shell molecules with no metal (matched in order), G₀W₀ is off by a mean of 0.24 eV (1.6%) and at most 1.0 eV, which passes the limit of 3% that was set beforehand. On 58 measured first bands of closed shells, many with heavy atoms, G₀W₀ is off by a mean of 0.15 eV (1.3%) and at most 0.5 eV, which passes the limit of 3% that was set beforehand. Radicals' aren't checked.", "On 16 measured polarisabilities (of hydrides, halides, three metallocenes and OsO4), ωB97M-V is off by a mean of 0.31 Å³ (3.6%), which passes the limit of 6% that was set beforehand, as do its trends. Its mean signed error is -2.2%, and its largest is 0.93 Å³. Its differences between related molecules are 11% off, and 23 of the 23 that are clearly not zero have the right sign."], "vertical_ionisation_energy_eV": {"ωB97M-V": 12.75, "PBE0-D3(BJ)": 12.59, "r²SCAN-D4": 12.45, "B2GP-PLYP-D3(BJ)": 12.79, "CCSD(T)": 12.88}, "Hartree–Fock_orbitals_[binding_eV,kinetic_eV,electrons]": [[13.4, 23.7, 2, "moved to the ionisation energy"], [13.6, 25.3, 2], [14.8, 29.2, 2], [16.8, 37.8, 2], [18.2, 86.0, 2], [18.6, 82.8, 2], [19.5, 71.1, 4], [20.2, 79.5, 2], [22.2, 62.8, 2], [30.7, 14.6, 2], [44.1, 102.4, 4], [716.1, 1013.4, 4]], "BEB_cross_section_Å²": {"15 eV": 0.303, "20 eV": 1.47, "30 eV": 3.87, "50 eV": 6.21, "70 eV": 6.98, "100 eV": 7.13, "200 eV": 6.06, "500 eV": 3.76, "1000 eV": 2.34}, "its_peak": {"eV": 90, "Å²": 7.15}, "BEB_rate_coefficient_for_Maxwellian_electrons_m³_per_s": {"kT = 2 eV": {"value": 4.4e-17, "with_the_methods'_highest_and_lowest_ionisation_energies": [4.2e-17, 4.8e-17]}, "kT = 3 eV": {"value": 5.7e-16, "with_the_methods'_highest_and_lowest_ionisation_energies": [5.6e-16, 6.1e-16]}, "kT = 5 eV": {"value": 5.4e-15, "with_the_methods'_highest_and_lowest_ionisation_energies": [5.3e-15, 5.6e-15]}, "kT = 10 eV": {"value": 3.7e-14, "with_the_methods'_highest_and_lowest_ionisation_energies": [3.7e-14, 3.8e-14]}}, "on_G₀W₀'s_levels": {"G₀W₀_levels_[binding_eV,kinetic_eV,electrons,make-up]": [[13.0, 24.5, 2, "84% Cl 3p"], [13.1, 28.3, 2, "91% Cl 3p"], [14.1, 38.0, 2, "38% Cl 3p, 24% H 1s"], [15.8, 54.0, 2, "50% F 2p, 31% Cl 3p"], [16.1, 86.4, 2, "96% F 2p"], [16.5, 82.4, 2, "97% F 2p"], [17.6, 62.2, 4, "70% F 2p"], [18.3, 80.3, 2, "90% F 2p"], [20.2, 56.1, 2, "58% F 2p"], [26.4, 14.9, 2, "81% Cl 3s"], [38.2, 102.5, 4, "86% F 2s"], [674.4, 1012.9, 4, "100% F 1s", "DFT's"]], "BEB_cross_section_Å²": {"15 eV": 0.359, "20 eV": 1.79, "30 eV": 4.45, "50 eV": 6.99, "70 eV": 7.8, "100 eV": 7.93, "200 eV": 6.7, "500 eV": 4.15, "1000 eV": 2.57}, "its_peak": {"eV": 89, "Å²": 7.96}, "BEB_rate_coefficient_for_Maxwellian_electrons_m³_per_s": {"kT = 2 eV": 5.1e-17, "kT = 3 eV": 6.7e-16, "kT = 5 eV": 6.2e-15, "kT = 10 eV": 4.2e-14}, "agreement": "Its first level, at 12.96 eV, is 1% above ωB97M-V's vertical ionisation energy without its spin–orbit shift. Its peak is 11% above that on Hartree–Fock's levels, and its rate at kT = 3 eV is 17% above theirs."}, "in_ωB97M-V": {"dipole_moment_D": 1.21, "mean_polarisability_Å³": 5.62}, "atoms_in_ωB97X-D3(BJ)_Å": "Si 0.000 0.000 0.000; H 1.096 -0.769 -0.588; F 0.418 1.521 0.122; F -0.309 -0.534 1.457; Cl -1.677 -0.130 -1.114", "run_times": ["ωB97X-D3(BJ) relaxations of a neutral species, with its vibrations, and its single points in four functionals and with spin–orbit coupling, and its ions at that structure, its Hartree–Fock orbitals and its dipole in small fields, in PySCF (5 atoms): 162 s on 4 vCPUs (AMD EPYC).", "ωB97X-D3(BJ) single points of a neutral and its cation, with the neutral's Hartree–Fock orbitals and G0W0 levels, in PySCF (5 atoms): 35 s on 4 vCPUs (AMD EPYC)."]}